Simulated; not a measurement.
{"material": "BaTiO₃/BaHf₀.₅Ti₀.₅O₃ on BaTiO₃(001)", "family": "junctions of perovskite oxides", "design": {"substrate": "BaTiO3", "face": "001", "first": "BaTiO3", "second": "BaHf0.5Ti0.5O3"}, "junction": "BaTiO₃/BaHf₀.₅Ti₀.₅O₃ on BaTiO₃(001)", "structure": "perovskite", "substrate": "BaTiO₃", "face": "(001)", "method": {"program": "dft", "version": "0.2.0 for most permittivities and relaxations of superlattices", "settings": "PAW at 520 eV. Each layer is relaxed in r²SCAN as a strained bulk crystal. Its band edges are those of a dielectric-dependent hybrid, which is PBE0 with its share of exact exchange set once to the inverse of the layer's electronic permittivity in r²SCAN. r²SCAN adds the shifts from a finer k-mesh and from spin–orbit coupling. The potentials at the atoms of an r²SCAN superlattice line up the two layers, whose middles are held while the interfaces relax, and the barriers are the mean of its two interfaces'."}, "check_against_measurements": {"summary": "The barrier for holes was compared with five measured junctions (Schafranek et al., 2011; Treske et al., 2015; Baniecki et al., 2017; Kim et al., 2019; Hoffmann et al., 2026), which are too few for a verdict. Two of the five are photoemission values that their authors think 0.3 and 0.4 eV too small, and two more junctions were left out since laboratories disagree. Its mean error was 0.58 eV in a value, more than the measured values' mean size of 0.34 eV, and 0.43 eV in a change between two junctions, which beats predicting no change (0.73 eV) only through one of the five. Two barriers calculated as 1.1 eV were measured as 0.16 and 0.30 eV, and one calculated as −0.54 eV as 0.15 eV. HSE06, which hadn't been chosen beforehand, did better on the same five, with 0.37 eV in a value and 0.16 eV in a change. The barrier for electrons did worse than predicting no change, with a mean error of 1.2 eV on six junctions, whose values were derived from valence offsets and gaps, or from tunnelling fits that their authors call underestimates (Kim et al., 2017 and 2019; Cho et al., 2021). Alloys and the gaps are unchecked.", "properties": {"barrier for holes": {"bar": "missed, with too few cases, an error in a change of 0.43 eV, against a bar of 0.35 and 0.73 for predicting no change, and an error in a value of 0.58 eV, against a bar of 0.17", "least_change_taken_as_resolved": "0.75 eV"}}, "failed": {"barrier for electrons": "an error in a change of 0.83 eV, against a bar of 0.13 and 0.27 for predicting no change"}}, "warnings": "An alloy is one small ordered cell, the interfaces are undoped, and the atoms don't vibrate. Whether a layer could be grown, or would relax its strain, separate or take another structure, is untested. Each bulk layer keeps a centre of inversion, so a ferroelectric is calculated unpolarised. The superlattice's free planes can polarise. In five junctions with a titanate, barring their moves in the plane changed the r²SCAN line-up by up to 0.05 eV. Relaxed in the DFT code's r²SCAN, eleven alloys' lattice constants lay from 0.1% below to 0.8% above the interpolated ones, so an alloy's strains can be out by that much. Two B cations in equal amounts are in rock-salt order, whose gap may be far from a random alloy's. The layers share an AO plane at one interface and a BO₂ plane at the other, and the barriers are the mean of the two. Those planes leave no charge even where the cations' valences differ, so any electron gas is left out.", "definitions": "The barrier for electrons is the second layer's conduction edge less the first's, and that for holes is the first's valence edge less the second's. Of the four methods, the last is the result, and the only one that the check against measurements speaks of. The substrate only sets the lattice in the plane. Strain is positive under tension, against a lattice that in an alloy is interpolated linearly between calculated ones.", "barriers_from_the_first_layer_into_the_second_eV": {"r²SCAN": {"electrons": 0.511, "holes": 0.222}, "HSE06": {"electrons": 0.548, "holes": 0.236}, "dielectric-dependent hybrid": {"electrons": 0.647, "holes": 0.426}, "that hybrid with spin–orbit coupling": {"electrons": 0.63, "holes": 0.433}}, "calculated_alignment": "straddling (type I)", "layers": [{"material": "BaTiO₃", "is_an_ordered_model_of_an_alloy": false, "strains_along_the_cell_vectors_in_the_plane_percent": [0.0, 0.0], "principal_strains_in_the_plane_percent": [0.0, 0.0], "strain_along_the_growth_percent": -0.01, "mean_bonds_A": {"Ti–O": 1.997}, "mean_B_O_B_angles_degrees": {"in the plane": 180.0, "across the plane": 180.0}, "electronic_permittivity_r2scan": 6.04, "share_of_exact_exchange": 0.165, "orbitals_of_the_edges_r2scan": {"valence": {"O 2p": 1.0}, "conduction": {"Ti 3d": 1.0}}, "gap_eV": {"r²SCAN": 2.173, "HSE06": 3.222, "dielectric-dependent hybrid": 3.203, "that hybrid with spin–orbit coupling": 3.187}, "structure_before_relaxing_A": {"symbols": ["O", "O", "O", "O", "O", "O", "O", "O", "O", "O", "O", "O", "Ti", "Ti", "Ti", "Ti", "Ba", "Ba", "Ba", "Ba"], "cell": [[5.649, 0.0, 0.0], [0.0, 5.649, 0.0], [0.0, 0.0, 7.988]], "positions": [[1.271025, 1.553475, -0.199722], [4.095525, 1.271025, 0.199722], [1.553475, 4.377975, -0.199722], [4.377975, 4.095525, 0.199722], [0.282418, 0.0, 1.997], [2.542082, 2.8245, 1.997], [1.271025, 1.553475, 4.193722], [4.095525, 1.271025, 3.794278], [1.553475, 4.377975, 4.193722], [4.377975, 4.095525, 3.794278], [-0.282418, 0.0, 5.991], [3.106918, 2.8245, 5.991], [0.0, 0.0, 0.0], [2.8245, 2.8245, 0.0], [0.0, 0.0, 3.994], [2.8245, 2.8245, 3.994], [2.8245, 0.0, 1.997], [0.0, 2.8245, 1.997], [2.8245, 0.0, 5.991], [0.0, 2.8245, 5.991]]}, "structure_after_relaxing_A": {"symbols": ["O", "O", "O", "O", "O", "O", "O", "O", "O", "O", "O", "O", "Ti", "Ti", "Ti", "Ti", "Ba", "Ba", "Ba", "Ba"], "cell": [[5.649, 0.0, 0.0], [0.0, 5.649, 0.0], [0.0, 0.0, 7.987592]], "positions": [[1.412402, 1.412211, 7.987475], [4.236902, 1.412289, 0.000116], [1.412098, 4.236711, 7.987475], [4.236598, 4.236789, 0.000116], [0.000198, -4.3e-05, 1.996898], [2.824302, 2.824457, 1.996898], [1.412402, 1.412211, 3.993912], [4.236902, 1.412289, 3.99368], [1.412098, 4.236711, 3.993912], [4.236598, 4.236789, 3.99368], [5.648802, 4.3e-05, 5.990694], [2.824698, 2.824543, 5.990694], [0.0, 0.0, -0.0], [2.8245, 2.8245, -0.0], [-0.0, 0.0, 3.993796], [2.8245, 2.8245, 3.993796], [2.824537, -9e-06, 1.996898], [-3.7e-05, 2.824491, 1.996898], [2.824463, 9e-06, 5.990694], [3.7e-05, 2.824509, 5.990694]]}}, {"material": "BaHf₀.₅Ti₀.₅O₃", "is_an_ordered_model_of_an_alloy": true, "strains_along_the_cell_vectors_in_the_plane_percent": [-2.23, -2.23], "principal_strains_in_the_plane_percent": [-2.23, -2.23], "strain_along_the_growth_percent": 1.38, "mean_bonds_A": {"Hf–O": 2.073, "Ti–O": 1.97}, "mean_B_O_B_angles_degrees": {"in the plane": 180.0, "across the plane": 180.0}, "electronic_permittivity_r2scan": 5.03, "share_of_exact_exchange": 0.199, "orbitals_of_the_edges_r2scan": {"valence": {"O 2p": 1.0}, "conduction": {"O 2p": 0.02, "Hf 5d": 0.263, "Ti 3d": 0.715}}, "gap_eV": {"r²SCAN": 2.905, "HSE06": 4.006, "dielectric-dependent hybrid": 4.277, "that hybrid with spin–orbit coupling": 4.251}, "structure_before_relaxing_A": {"symbols": ["O", "O", "O", "O", "O", "O", "O", "O", "O", "O", "O", "O", "Hf", "Ti", "Ti", "Hf", "Ba", "Ba", "Ba", "Ba"], "cell": [[5.649, 0.0, 0.0], [0.0, 5.649, 0.0], [0.0, 0.0, 8.282449]], "positions": [[1.271025, 1.553475, -0.207069], [4.095525, 1.271025, 0.207069], [1.553475, 4.377975, -0.207069], [4.377975, 4.095525, 0.207069], [0.282439, 0.0, 2.070612], [2.542061, 2.8245, 2.070612], [1.271025, 1.553475, 4.348294], [4.095525, 1.271025, 3.934155], [1.553475, 4.377975, 4.348294], [4.377975, 4.095525, 3.934155], [-0.282439, 0.0, 6.211837], [3.106939, 2.8245, 6.211837], [0.0, 0.0, 0.0], [2.8245, 2.8245, 0.0], [0.0, 0.0, 4.141225], [2.8245, 2.8245, 4.141225], [2.8245, 0.0, 2.070612], [0.0, 2.8245, 2.070612], [2.8245, 0.0, 6.211837], [0.0, 2.8245, 6.211837]]}, "structure_after_relaxing_A": {"symbols": ["O", "O", "O", "O", "O", "O", "O", "O", "O", "O", "O", "O", "Hf", "Ti", "Ti", "Hf", "Ba", "Ba", "Ba", "Ba"], "cell": [[5.649, 0.0, 0.0], [0.0, 5.649, 0.0], [-2.2e-05, 0.0, 8.284026]], "positions": [[1.452529, 1.452651, 8.284025], [4.196318, 1.452538, 3e-06], [1.45266, 4.196462, 8.284024], [4.19645, 4.196349, 1e-06], [7e-06, 1.3e-05, 2.111474], [2.824482, 2.824513, 2.030539], [1.371807, 1.371962, 4.142016], [4.27704, 1.371849, 4.142012], [1.371939, 4.277151, 4.142014], [4.277171, 4.277038, 4.142011], [5.648971, -1.3e-05, 6.172552], [2.824496, 2.824487, 6.253488], [-0.0, -0.0, -0.0], [2.8245, 2.8245, -0.0], [-1.1e-05, -0.0, 4.142013], [2.824489, 2.8245, 4.142013], [2.824496, 1e-05, 2.071029], [-7e-06, 2.82451, 2.070984], [2.824482, -1e-05, 6.212997], [-1.4e-05, 2.82449, 6.213043]]}}], "superlattice": {"thicknesses_A": {"BaHf₀.₅Ti₀.₅O₃": 22.8, "BaTiO₃": 26.0}, "atoms_held": [1, 3, 6, 8, 11, 14, 17, 20, 23, 26, 29, 31, 34, 36, 39, 42, 45, 48, 51, 53, 56, 59, 63, 66, 70, 73, 76, 79, 82, 85, 89, 92, 95, 98, 102, 105, 108, 111, 115, 118], "structure_before_relaxing_A": {"symbols": ["O", "O", "O", "O", "O", "O", "O", "O", "O", "O", "O", "O", "O", "O", "O", "O", "O", "O", "O", "O", "O", "O", "O", "O", "O", "O", "O", "O", "O", "O", "O", "O", "O", "Hf", "Hf", "Hf", "Ti", "Ti", "Ti", "Ti", "Ti", "Hf", "Hf", "Hf", "Ba", "Ba", "Ba", "Ba", "Ba", "Ba", "Ba", "Ba", "Ba", "Ba", "Ba", "O", "O", "O", "O", "O", "O", "O", "O", "O", "O", "O", "O", "O", "O", "O", "O", "O", "O", "O", "O", "O", "O", "O", "O", "O", "O", "O", "O", "O", "O", "O", "O", "O", "O", "O", "O", "O", "O", "O", "Ti", "Ti", "Ti", "Ti", "Ti", "Ti", "Ti", "Ti", "Ti", "Ti", "Ti", "Ti", "Ti", "Ba", "Ba", "Ba", "Ba", "Ba", "Ba", "Ba", "Ba", "Ba", "Ba", "Ba", "Ba", "Ba"], "cell": [[5.649, 0.0, 0.0], [0.0, 5.649, 0.0], [-6e-05, 0.0, 48.740746]], "positions": [[1.452551, 1.452651, -1e-06], [1.452529, 1.452651, 8.284025], [1.452507, 1.452651, 16.568051], [4.196296, 1.452538, 8.284029], [4.196274, 1.452538, 16.568055], [1.452682, 4.196462, -2e-06], [1.45266, 4.196462, 8.284024], [1.452638, 4.196462, 16.56805], [4.196428, 4.196349, 8.284027], [4.196406, 4.196349, 16.568053], [7e-06, 1.3e-05, 2.111474], [5.648985, 1.3e-05, 10.3955], [5.648963, 1.3e-05, 18.679526], [2.824482, 2.824513, 2.030539], [2.82446, 2.824513, 10.314565], [2.824438, 2.824513, 18.598591], [1.371807, 1.371962, 4.142016], [1.371785, 1.371962, 12.426042], [1.371763, 1.371962, 20.710068], [4.27704, 1.371849, 4.142012], [4.277018, 1.371849, 12.426038], [4.276996, 1.371849, 20.710064], [1.371939, 4.277151, 4.142014], [1.371917, 4.277151, 12.42604], [1.371895, 4.277151, 20.710066], [4.277171, 4.277038, 4.142011], [4.277149, 4.277038, 12.426037], [4.277127, 4.277038, 20.710063], [5.648971, 5.648987, 6.172552], [5.648949, 5.648987, 14.456578], [2.824496, 2.824487, 6.253488], [2.824474, 2.824487, 14.537514], [2.824452, 2.824487, 22.82154], [-0.0, -0.0, -0.0], [5.648978, -0.0, 8.284026], [5.648956, -0.0, 16.568052], [2.824478, 2.8245, 8.284026], [2.824456, 2.8245, 16.568052], [5.648989, -0.0, 4.142013], [5.648967, -0.0, 12.426039], [5.648945, -0.0, 20.710065], [2.824489, 2.8245, 4.142013], [2.824467, 2.8245, 12.426039], [2.824445, 2.8245, 20.710065], [2.824496, 1e-05, 2.071029], [2.824474, 1e-05, 10.355055], [2.824452, 1e-05, 18.639081], [5.648993, 2.82451, 2.070984], [5.648971, 2.82451, 10.35501], [5.648949, 2.82451, 18.639036], [2.824482, 5.64899, 6.212997], [2.82446, 5.64899, 14.497023], [5.648986, 2.82449, 6.213043], [5.648964, 2.82449, 14.497069], [5.648942, 2.82449, 22.781095], [1.412342, 1.412211, 24.777853], [1.412342, 1.412211, 32.765445], [1.412342, 1.412211, 40.753037], [4.236842, 1.412289, 24.778086], [4.236842, 1.412289, 32.765678], [4.236842, 1.412289, 40.75327], [4.236902, 1.412289, 0.000116], [1.412038, 4.236711, 24.777853], [1.412038, 4.236711, 32.765445], [1.412038, 4.236711, 40.753037], [4.236538, 4.236789, 24.778086], [4.236538, 4.236789, 32.765678], [4.236538, 4.236789, 40.75327], [4.236598, 4.236789, 0.000116], [0.000137, 5.648957, 26.774868], [0.000137, 5.648957, 34.76246], [0.000137, 5.648957, 42.750052], [2.824242, 2.824457, 26.774868], [2.824242, 2.824457, 34.76246], [2.824242, 2.824457, 42.750052], [1.412342, 1.412211, 28.771882], [1.412342, 1.412211, 36.759474], [1.412342, 1.412211, 44.747066], [4.236842, 1.412289, 28.77165], [4.236842, 1.412289, 36.759242], [4.236842, 1.412289, 44.746834], [1.412038, 4.236711, 28.771882], [1.412038, 4.236711, 36.759474], [1.412038, 4.236711, 44.747066], [4.236538, 4.236789, 28.77165], [4.236538, 4.236789, 36.759242], [4.236538, 4.236789, 44.746834], [5.648742, 4.3e-05, 22.781072], [5.648742, 4.3e-05, 30.768664], [5.648742, 4.3e-05, 38.756256], [5.648742, 4.3e-05, 46.743848], [2.824638, 2.824543, 30.768664], [2.824638, 2.824543, 38.756256], [2.824638, 2.824543, 46.743848], [5.64894, -0.0, 24.77797], [5.64894, -0.0, 32.765562], [5.64894, -0.0, 40.753154], [2.82444, 2.8245, 24.77797], [2.82444, 2.8245, 32.765562], [2.82444, 2.8245, 40.753154], [2.8245, 2.8245, 0.0], [5.64894, -0.0, 28.771766], [5.64894, -0.0, 36.759358], [5.64894, -0.0, 44.74695], [2.82444, 2.8245, 28.771766], [2.82444, 2.8245, 36.759358], [2.82444, 2.8245, 44.74695], [2.824477, 5.648991, 26.774868], [2.824477, 5.648991, 34.76246], [2.824477, 5.648991, 42.750052], [5.648902, 2.824491, 26.774868], [5.648902, 2.824491, 34.76246], [5.648902, 2.824491, 42.750052], [2.824403, 9e-06, 22.781072], [2.824403, 9e-06, 30.768664], [2.824403, 9e-06, 38.756256], [2.824403, 9e-06, 46.743848], [-2.4e-05, 2.824509, 30.768664], [-2.4e-05, 2.824509, 38.756256], [-2.4e-05, 2.824509, 46.743848]]}, "structure_after_relaxing_A": {"symbols": ["O", "O", "O", "O", "O", "O", "O", "O", "O", "O", "O", "O", "O", "O", "O", "O", "O", "O", "O", "O", "O", "O", "O", "O", "O", "O", "O", "O", "O", "O", "O", "O", "O", "Hf", "Hf", "Hf", "Ti", "Ti", "Ti", "Ti", "Ti", "Hf", "Hf", "Hf", "Ba", "Ba", "Ba", "Ba", "Ba", "Ba", "Ba", "Ba", "Ba", "Ba", "Ba", "O", "O", "O", "O", "O", "O", "O", "O", "O", "O", "O", "O", "O", "O", "O", "O", "O", "O", "O", "O", "O", "O", "O", "O", "O", "O", "O", "O", "O", "O", "O", "O", "O", "O", "O", "O", "O", "O", "O", "Ti", "Ti", "Ti", "Ti", "Ti", "Ti", "Ti", "Ti", "Ti", "Ti", "Ti", "Ti", "Ti", "Ba", "Ba", "Ba", "Ba", "Ba", "Ba", "Ba", "Ba", "Ba", "Ba", "Ba", "Ba", "Ba"], "cell": [[5.649, 0.0, 0.0], [0.0, 5.649, 0.0], [-6e-05, 0.0, 48.740746]], "positions": [[1.452129, 1.453966, 48.789656], [1.452529, 1.452651, 8.284025], [1.45218, 1.451937, 16.565282], [4.196296, 1.452538, 8.284029], [4.197157, 1.452088, 16.565566], [1.45226, 4.195147, 48.789655], [1.45266, 4.196462, 8.284024], [1.452311, 4.197176, 16.565281], [4.196428, 4.196349, 8.284027], [4.197289, 4.196799, 16.565564], [-0.000419, 1.3e-05, 2.15191], [5.648985, 1.3e-05, 10.3955], [5.649015, 1.3e-05, 18.679358], [2.824084, 2.824513, 2.059638], [2.82446, 2.824513, 10.314565], [2.823585, 2.824513, 18.587853], [1.371964, 1.372514, 4.166216], [1.371785, 1.371962, 12.426042], [1.369931, 1.369909, 20.697504], [4.276109, 1.372339, 4.166169], [4.277018, 1.371849, 12.426038], [4.278497, 1.370445, 20.698019], [1.372096, 4.276599, 4.166214], [1.371917, 4.277151, 12.42604], [1.370063, 4.279204, 20.697502], [4.27624, 4.276548, 4.166168], [4.277149, 4.277038, 12.426037], [4.278628, 4.278442, 20.698018], [5.648865, 5.648987, 6.184316], [5.648949, 5.648987, 14.456578], [2.82439, 2.824487, 6.268536], [2.824474, 2.824487, 14.537514], [2.807138, 2.824487, 22.793745], [-0.004245, 0.0, 0.052558], [5.648978, 0.0, 8.284026], [5.649235, 0.0, 16.561362], [2.824478, 2.8245, 8.284026], [2.824547, 2.8245, 16.56536], [5.648325, 0.0, 4.166136], [5.648967, 0.0, 12.426039], [5.653097, 0.0, 20.690553], [2.82378, 2.8245, 4.164156], [2.824467, 2.8245, 12.426039], [2.827586, 2.8245, 20.698432], [2.822839, 1e-05, 2.10443], [2.824474, 1e-05, 10.355055], [2.825553, 1e-05, 18.633859], [5.64744, 2.82451, 2.104421], [5.648971, 2.82451, 10.35501], [5.649651, 2.82451, 18.633883], [2.824221, 5.64899, 6.225978], [2.82446, 5.64899, 14.497023], [5.648647, 2.82449, 6.225973], [5.648964, 2.82449, 14.497069], [5.666195, 2.82449, 22.774993], [1.359888, 1.39229, 24.768041], [1.412342, 1.412211, 32.765445], [1.357215, 1.392628, 40.74975], [4.186406, 1.430407, 24.76956], [4.236842, 1.412289, 32.765678], [4.184496, 1.429205, 40.750696], [4.194637, 1.452957, 0.048165], [1.359584, 4.256632, 24.768041], [1.412038, 4.236711, 32.765445], [1.356911, 4.256294, 40.74975], [4.186102, 4.218671, 24.76956], [4.236538, 4.236789, 32.765678], [4.184192, 4.219873, 40.750696], [4.194333, 4.196121, 0.048165], [0.002845, 5.648957, 26.785696], [0.000137, 5.648957, 34.76246], [-0.001262, 5.648957, 42.74337], [2.824638, 2.824457, 26.765356], [2.824242, 2.824457, 34.76246], [2.821855, 2.824457, 42.73701], [1.469671, 1.434393, 28.77333], [1.412342, 1.412211, 36.759474], [1.461425, 1.432193, 44.737218], [4.289751, 1.394344, 28.772426], [4.236842, 1.412289, 36.759242], [4.283874, 1.394174, 44.736268], [1.469367, 4.214529, 28.77333], [1.412038, 4.236711, 36.759474], [1.461121, 4.216729, 44.737218], [4.289447, 4.254734, 28.772426], [4.236538, 4.236789, 36.759242], [4.28357, 4.254904, 44.736268], [5.636536, 4.3e-05, 22.773537], [5.662945, 4.3e-05, 30.780912], [5.648742, 4.3e-05, 38.756256], [5.666209, 4.3e-05, 46.69858], [2.838624, 2.824543, 30.771811], [2.824638, 2.824543, 38.756256], [2.83566, 2.824543, 46.73193], [5.748619, 0.0, 24.738591], [5.64894, 0.0, 32.765562], [5.744599, 0.0, 40.74058], [2.925724, 2.8245, 24.795173], [2.82444, 2.8245, 32.765562], [2.921783, 2.8245, 40.758286], [2.819563, 2.8245, 0.042941], [5.545554, 0.0, 28.754783], [5.64894, 0.0, 36.759358], [5.545884, 0.0, 44.716243], [2.723813, 2.8245, 28.785168], [2.82444, 2.8245, 36.759358], [2.722991, 2.8245, 44.754628], [2.821906, 5.648991, 26.774702], [2.824477, 5.648991, 34.76246], [2.820461, 5.648991, 42.738633], [5.651297, 2.824491, 26.775816], [5.648902, 2.824491, 34.76246], [5.648456, 2.824491, 42.739089], [2.846353, 9e-06, 22.774617], [2.808069, 9e-06, 30.779734], [2.824403, 9e-06, 38.756256], [2.805421, 9e-06, 46.723047], [-0.016873, 2.824509, 30.779918], [-2.4e-05, 2.824509, 38.756256], [-0.022642, 2.824509, 46.723052]]}}, "run_times": ["r²SCAN relaxation of a strained layer in the DFT code, 4 runs (20 atoms): 22 to 82 s each on 16 vCPUs (AMD EPYC).", "r²SCAN bands and permittivity of a strained layer in the DFT code, 2 runs (20 atoms): 84 to 106 s each on 16 vCPUs (AMD EPYC, Intel Xeon).", "r²SCAN, HSE06, dielectric-dependent hybrid and spin–orbit levels of a strained layer in the DFT code, 2 runs (20 atoms): 122 to 161 s each on 16 vCPUs (AMD EPYC, Intel Xeon).", "r²SCAN relaxation of the superlattice (120 atoms): 323 s on 16 vCPUs (AMD EPYC)."]}